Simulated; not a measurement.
{"film": "amorphous ZrSiO₄", "guest": "Mg", "charge": "+2", "method": "Plane-wave PAW DFT in our DFT code, at Γ, in fixed periodic cells with one added atom of the guest. Many starts were proposed by a learned potential, and r²SCAN found every structure here, with a cutoff of 330 eV, coarse grids and a held total spin. Energies are single points at those structures, with a free spin and the program's search for lower electronic states, in r²SCAN, r²SCAN+rVV10 and PBEsol at 570 eV, and in HSE06 and DD-PBE0 at 510 eV. (The cutoffs are smooth, and the program's warnings quote their upper ends, 10% higher.) Another method may prefer another site, spin or path than r²SCAN's. DD-PBE0 is PBE0 with 1/ε∞ of exact exchange, here 0.3. A full shell with a wide gap was tested for a magnetic state only in r²SCAN. There is no spin–orbit coupling, and no thermal or zero-point term. A cell's highest filled and lowest empty Kohn–Sham levels are given where they lie at the guest, shifted for its images, which can put them outside the gap.", "cells": "The film is modelled by 6 periodic cells, with no surface, which were chosen from 8 for a low energy, a wide gap and few dangling bonds. First the learned potential PET-MAD-S 1.6 quenched them from the melt at a median rate of about 70 K/ps, with springs to keep hot anions from pairing. r²SCAN, in an earlier build of our DFT code, then aged each by keeping whichever of over 100 local disturbances lowered it, and r²SCAN+rVV10 relaxed it to zero stress. This record uses 2 of them.", "check_against_measurements": "This film and charge haven't been checked. In the method's main check, which it missed, singly charged ions' barriers in SiO₂ and As₂Se₃ were about a quarter too low. Six looser comparisons were from 56% too low to 31% too high, and four disputed or doubtful measurements were missed by factors of 2 to 9.", "known_errors": "Cells' barriers scatter by a median 21% of their mean. A missed chain leaves a barrier too high, and a missed site too low. Searched twice as hard from another seed, 11 barriers under 2.8 eV moved by a mean of 7% (37% at worst). Higher ones are usually too high: 11 moved by a mean of 12% (39% at worst), mostly downwards. The RPA, at r²SCAN's structures, differed from 113 full shells' barriers by a mean of 4%, and VASP's r²SCAN from 14 barriers by 1%. In cells four times as large, 9 barriers at charge +1 moved by a mean of 1.4%, and 3 other saddles weren't found again. Real films have rarer and deeper traps, and other defects, than a few small cells do.", "film_alone": {"atoms_in_a_cell": {"O": 72, "Si": 18, "Zr": 18}, "density_g_per_cm3": 3.84, "r²SCAN_permittivity_at_Γ_as_a_median_of_three_cells": {"static": 10.43, "optical": 3.29}, "gap_at_Γ_eV": {"r²SCAN": 4.34, "r²SCAN+rVV10": 4.32, "PBEsol": 3.81, "HSE06": 5.51, "DD-PBE0": 6.78}}, "definitions": "A cell's barrier is the highest top on the lowest chain of hops found that takes the guest from its lowest site to a site at least 10 Å away, and counts from the lowest site. The search, in r²SCAN, pulled the guest from the low sites in many directions, ran elastic bands between some of them, converged the saddles that mattered, and relaxed to both sides of each. The other methods were run only at the first site and r²SCAN's one or two highest tops, so they can miss their own highest. It's that atom's own barrier, with no field and no other defect. The charge is the whole cell's, and the barrier has no correction for its images. The film's strain energy is that of its atoms as they stand, with the guest taken away, over the untouched film. Its lasting change compares the last site with the first, each emptied and relaxed. Two of the film's atoms count as bonded up to 0.33 Å over their covalent radii's sum, unless both are Si, Ge, B or P and they share two or more N, O or C neighbours. A bond is listed as broken or made only if their distance also changes by over 0.5 Å, and a metal's contacts with metals, Si or Ge aren't listed.", "this_charge's_mean_energy_over_the_stablest_at_mid-gap_eV": {"r²SCAN": 0.0, "HSE06": 0.0}, "mean_barrier_eV": {"r²SCAN": 1.92, "r²SCAN+rVV10": 1.93, "PBEsol": 1.85, "HSE06": 1.91, "DD-PBE0": 1.95}, "methods_spread_percent_of_r²SCAN's": 5, "methods_agree_on_the_cells'_order": true, "rates": {"about": "log₁₀ of the rate a second of such a move, from each method's mean barrier, with an assumed prefactor of 10¹³ a second, no field, and the film and the charge unchanged. An error of 0.2 eV is 1.5 powers of ten at 400 °C.", "100 °C": {"r²SCAN": -12.9, "r²SCAN+rVV10": -13.1, "PBEsol": -12.0, "HSE06": -12.8, "DD-PBE0": -13.3, "r²SCAN's_slowest_and_fastest_cells": [-13.4, -12.3]}, "400 °C": {"r²SCAN": -1.4, "r²SCAN+rVV10": -1.4, "PBEsol": -0.9, "HSE06": -1.3, "DD-PBE0": -1.6, "r²SCAN's_slowest_and_fastest_cells": [-1.7, -1.0]}}, "by_cell": {"cell 1": {"search": "7 paths that a learned potential proposed, 239 pulls and 13 bands met 79 sites and 31 converged saddles, in 7,410 force calls, of which the last 3,607 gained little or nothing.", "barrier_eV": {"r²SCAN": 1.88, "r²SCAN+rVV10": 1.89, "PBEsol": 1.76, "HSE06": 1.79, "DD-PBE0": 1.81}, "r²SCAN": {"lowest_site": {"film's_bonds_changed": {"broken": {"Zr–O": 1}, "made": {"Zr–O": 3}}, "guest's_Bader_charge_e": 1.76, "cell's_moment_μB": 0, "film's_strain_energy_eV": 2.36, "atoms_within_3.6_Å_of_the_guest_xyz": "O 0.63 1.33 1.30; O -0.06 -1.87 0.70; O -1.93 0.14 0.78; O -0.29 -0.33 -2.04; O 1.74 0.72 -0.95; Si 1.21 0.24 -2.41; Si 0.69 -3.04 -0.12; Zr -1.15 1.90 2.28; Zr 2.51 1.84 0.78; O 2.04 -2.39 -0.69; Zr -1.65 -1.83 2.16; Si -3.31 -0.14 -0.13; O -2.88 -1.24 -1.28; Zr -1.50 -1.98 -2.47; O -1.30 3.23 0.53; O -1.12 -0.06 3.37"}, "highest_top": {"distance_from_the_lowest_site_Å": 3.9, "film's_bonds_changed_since_then": {"broken": {"Zr–O": 3}}, "neighbours_Å": "O 1.93, O 1.95, O 1.97, O 2.05", "guest's_Bader_charge_e": 1.75, "cell's_moment_μB": 0, "film's_strain_energy_eV": 2.46}, "hops": [{"top_eV": 1.88, "neighbours_at_the_top_Å": "O 1.93, O 1.95, O 1.97, O 2.05", "next_site_eV": 0.82, "neighbours_there_Å": "O 1.99, O 2.05, O 2.16, O 2.38, O 2.52", "guest_moves_Å": 6.4, "film's_largest_move_Å": 0.7, "lesser_sites_passed": 4}, {"top_eV": 1.03, "neighbours_at_the_top_Å": "O 1.98, O 2.02, O 2.13, O 2.39, O 2.63", "next_site_eV": 0.7, "neighbours_there_Å": "O 1.99, O 1.99, O 2.14, O 2.29", "guest_moves_Å": 0.2, "film's_largest_move_Å": 1.1, "lesser_sites_passed": 1}, {"top_eV": 1.57, "neighbours_at_the_top_Å": "O 2.04, O 2.08, O 2.26, O 2.66", "next_site_eV": 1.09, "neighbours_there_Å": "O 2.04, O 2.10, O 2.22, O 2.23", "guest_moves_Å": 5.3, "film's_largest_move_Å": 0.8, "lesser_sites_passed": 5}], "film's_bonds_changed_at_the_end": {"broken": {"Zr–O": 6}, "made": {"Zr–O": 3}}, "lasting_change_in_the_film_eV": 0.15}}, "cell 2": {"search": "193 pulls and 8 bands met 79 sites and 15 converged saddles, in 6,162 force calls, of which the last 4,204 gained little or nothing.", "barrier_eV": {"r²SCAN": 1.96, "r²SCAN+rVV10": 1.96, "PBEsol": 1.94, "HSE06": 2.04, "DD-PBE0": 2.09}, "r²SCAN": {"lowest_site": {"film's_bonds_changed": {"broken": {"Zr–O": 1, "Si–O": 1}, "made": {"Si–O": 1, "Zr–O": 1}}, "neighbours_Å": "O 1.92, O 1.95, O 1.99, O 2.04, O 2.16", "guest's_Bader_charge_e": 1.77, "cell's_moment_μB": 0, "film's_strain_energy_eV": 2.84, "atoms_within_3.6_Å_of_the_guest_xyz": "O 0.25 -0.18 -1.90; O 1.60 1.12 -0.01; O 0.92 -1.69 0.48; O -2.04 -0.18 0.09; O -0.51 -0.41 2.06; Si 0.56 -1.69 2.02; Si -2.10 -0.47 1.68; Zr 2.09 0.76 -2.09; Si -0.70 -1.00 -2.91; O -2.16 -0.32 -2.78; Si 2.73 2.24 0.34; O 2.81 -1.11 -1.90"}, "highest_top": {"distance_from_the_lowest_site_Å": 8.5, "film's_bonds_changed_since_then": {"broken": {"Si–O": 1, "Zr–O": 2}, "made": {"Zr–O": 1, "Si–O": 1}}, "neighbours_Å": "O 1.95, O 2.00, O 2.02, O 2.39, O 2.50", "guest's_Bader_charge_e": 1.77, "cell's_moment_μB": 0, "film's_strain_energy_eV": 2.54, "atoms_within_3.6_Å_of_the_guest_xyz": "O 1.39 -0.48 1.28; O 0.16 -1.43 -1.39; O -1.54 0.27 -1.28; O -0.27 2.31 -0.58; O -0.90 -1.10 2.06; Si 0.33 -0.14 2.56; Si -0.67 -0.52 -2.48; Si -1.80 1.79 -0.74; O -0.23 1.36 2.37; Si 2.84 -0.85 0.55; O -2.52 1.72 0.73; O 3.20 0.54 -0.12; O 0.31 0.47 -3.25; O 2.59 -2.18 -0.35"}, "hops": [{"neighbours_at_the_top_Å": "O 1.91, O 1.97, O 2.03, O 2.04", "neighbours_there_Å": "O 1.87, O 2.03, O 2.04, O 2.31", "guest_moves_Å": 3.5, "film's_largest_move_Å": 1.5, "lesser_sites_passed": 2}, {"neighbours_at_the_top_Å": "O 1.88, O 2.04, O 2.07", "neighbours_there_Å": "O 1.93, O 1.98, O 1.99", "guest_moves_Å": 1.6, "film's_largest_move_Å": 0.6}, {"neighbours_at_the_top_Å": "O 1.99, O 1.99, O 2.10", "neighbours_there_Å": "O 1.95, O 1.98, O 1.99", "guest_moves_Å": 1.4, "film's_largest_move_Å": 1.2}, {"top_is": "a site with next to no barrier beside it", "neighbours_at_the_top_Å": "O 2.00, O 2.05, O 2.09, O 2.10", "neighbours_there_Å": "O 2.00, O 2.06, O 2.09, O 2.21, O 2.31", "guest_moves_Å": 1.7, "film's_largest_move_Å": 1.1, "lesser_sites_passed": 3}, {"neighbours_at_the_top_Å": "O 1.95, O 2.00, O 2.02, O 2.39, O 2.50", "neighbours_there_Å": "O 1.98, O 1.99, O 2.05, O 2.08, O 2.11", "guest_moves_Å": 4.6, "film's_largest_move_Å": 1.2, "lesser_sites_passed": 1}, {"top_is": "the highest point of a pull or a band, as no saddle converged", "neighbours_there_Å": "O 1.98, O 1.99, O 1.99, O 2.04, O 2.31", "guest_moves_Å": 2.2, "film's_largest_move_Å": 0.6, "lesser_sites_passed": 1}], "film's_bonds_changed_at_the_end": {"broken": {"Si–O": 1, "Zr–O": 2}, "made": {"Zr–O": 2, "Si–O": 1}}, "lasting_change_in_the_film_eV": -0.52}}}, "run_times": ["further relaxations at one charge, in r²SCAN at the searches' cutoff, in our DFT code, 2 runs (109 atoms): 1,328 to 3,017 s each on 8 vCPUs (Intel Xeon).", "a stretch of the search for hops, in r²SCAN at the searches' cutoff, in our DFT code, 5 runs (109 atoms): 444 to 7,419 s each on 16 vCPUs (AMD EPYC, AMD EPYC 9755, Intel Xeon).", "searches for saddles and their ends with a learned potential, and not DFT, 2 runs (109 atoms): 269 to 341 s each on one shared H100.", "saddles from proposed paths, in r²SCAN at the searches' cutoff, in our DFT code (109 atoms): 2,303 s on 8 vCPUs (AMD EPYC).", "bands that could complete a lower chain, in r²SCAN at the searches' cutoff, in our DFT code, 2 runs (109 atoms): 18 to 38 s each on one H100.", "single points in r²SCAN, with the search for lower states, in our DFT code, 7 runs (108 to 109 atoms): 69 to 1,551 s each on 8 vCPUs (AMD EPYC, AMD EPYC 9755, Intel Xeon).", "single points in r²SCAN, then r²SCAN+rVV10, then PBEsol, with the search for lower states, in our DFT code, 5 runs (109 atoms): 143 to 395 s each on 8 vCPUs (AMD EPYC 9755, Intel Xeon).", "single points in HSE06, then DD-PBE0, with the search for lower states, in our DFT code, 5 runs (109 atoms): 15 to 21 s each on one H100.", "relaxations of the film with the guest taken out, in r²SCAN at the searches' cutoff, in our DFT code, 2 runs (108 atoms): 278 to 714 s each on 4 vCPUs (AMD EPYC 9755, Intel Xeon)."]}